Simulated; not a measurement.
{"formula": "SrCoSn2", "space_group": "Cmcm", "property": "orbital make-up of the electronic states", "method": {"name": "r²SCAN, with Löwdin's projections of the states", "program": "our DFT code", "known_error": "In our tests on 61 crystals, our DFT code and VASP agreed within 0.05 eV on a centre and 1 point on a share nine times in ten, but another choice of orbitals often changes a share by 10 to 60% of itself, and typically moves a centre by 0.1 eV, or by 0.3 for an early metal's d and 0.7 for a metal's p."}, "notes": ["Our DFT code projects the states on free atoms' orbitals, made orthogonal by Löwdin's method, and our own script averages over energy, so counts and shares are approximate.", "A shell's centre is the mean energy of the middle 80% of its filled states, over all its element's atoms, and its marks are the means around their 10% and 90% points. Its count includes its share of the bonds, so a formally empty shell has one too.", "Energies are from the Fermi level, and states are counted down to −12 eV, or −17 for Sn 5s and Sn 5p. A shell may have gaps between its marks, so its centre is a mean and needn't be a level. Weight in a distant band can pull a mark far out, and the centre too.", "Densities of states are of both spins, and are converged to about 5%, except beside narrow peaks and in dips. Those at the Fermi level are averaged over about 0.1 eV, so beside a steep edge they take in its tail.", "The rest of the states lies in shells that aren't named, such as most elements' outer s, or in no orbital, as between the atoms. Most metals' empty p shells aren't projected on, so their neighbours' counts and shares take in part of that weight.", "The empty d shell of Sr is projected on for the shares, and not for the counts.", "The d shell of Sr is wide enough to take in part of the neighbours' states, so its weight at the Fermi level can be too high.", "These states are calculated without spin–orbit coupling, which would split Sn 5p.", "The remaining notes are on the crystal's structure and ground state.", "r²SCAN puts the magnetic metals Cr, Fe and Co too low in energy beside many of their compounds, so one that has been made can seem unstable, most of all where that element is among its competing phases.", "A non-collinear magnetic order, of which none was calculated, may be lower.", "r²SCAN can give a metal moments that are too large, or that the real one lacks, and can choose the wrong order."], "caution": "The crystal's structure or ground state is in some doubt; see the notes after the results.", "structure": {"cell": {"a": 4.231, "b": 11.944, "c": 7.516}, "sites": [["Sr", "4c", 0, 0.057, 0.25], ["Co", "4c", 0, 0.7837, 0.25], ["Sn", "8f", 0, 0.3384, 0.0534]], "relaxed_in": "r²SCAN", "starting_structure": "a guess, made by putting other elements into a known structure and scaling its cell"}, "values": {"filled_shells": {"Co 3d": {"electrons_per_atom": 8.0, "centre_eV": -1.51, "lower_mark_eV": -2.9, "upper_mark_eV": -0.5}, "Sn 5s": {"electrons_per_atom": 1.5, "centre_eV": -7.43, "lower_mark_eV": -9.8, "upper_mark_eV": -2.9}, "Sn 5p": {"electrons_per_atom": 3.1, "centre_eV": -2.83, "lower_mark_eV": -6.5, "upper_mark_eV": -0.7}}, "states_at_the_fermi_level_per_eV_per_atom": 0.46, "mean_states_per_eV_per_atom_in_ranges_from_the_fermi_level": {"−1.5 to 0 eV": 1.02, "−0.3 to 0 eV": 0.65, "0 to 0.3 eV": 0.48, "0 to 1.5 eV": 0.42}, "shares_at_the_fermi_level_percent": {"Co 3d": 51, "Sn 5p": 28, "Sr 4d": 13, "Sn 5s": 3, "the rest": 5}, "states_at_the_fermi_level_per_eV_per_atom_of_its_element": {"Sr 4d": 0.24, "Co 3d": 0.94, "Sn 5s": 0.031, "Sn 5p": 0.26}}, "ground_state": {"method": "r²SCAN", "program": "our DFT code", "energy_above_hull_meV_per_atom": 155, "magnetic_order": "antiferromagnetic"}, "notes_on_the_results": {"notes": ["Within 1.5 eV of the Fermi level the density of states, per eV and atom and averaged over about 0.1 eV, is highest (1.90) at −0.90 eV. It stays above half of that from −2.23 to −0.73 eV, which reaches beyond those 1.5 eV. Within 1.5 eV of the Fermi level it is lowest (0.36) at +1.35 eV.", "The remaining notes are on the crystal's structure and ground state.", "Another structure of this formula, one built by analogy with a form of SrNiSn₂, in space group Cmcm too but with its atoms arranged differently, lies 35 meV per atom below the crystal."]}, "run_times": {"this_property": ["Our DFT code, r²SCAN single point with density of states, 2 runs (16 atoms, 135 k-points, 864-point k-mesh for the density of states, spin-polarised): 83 to 95 s each on 16 vCPUs (AMD EPYC).", "Of these, the runs added for the analysis of the shells (methods run: r²SCAN) used 25 vCPU-minutes.", "Of these, the runs added for the analysis of the Fermi level (methods run: r²SCAN) used 22 vCPU-minutes.", "A calculation may also rest on runs that weren't added for it."]}}